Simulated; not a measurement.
{"formula": "CdInAsS", "space_group": "R3m", "property": "point defect", "of": {"defect": "C on As's site"}, "method": {"name": "DD-RSH-CAM supercell at one k-point, with the atoms held where r²SCAN+rVV10 left them after a search in PBEsol, and corrected for its size", "program": "VASP 6.6.1, with our DFT code for the band gap and the permittivities, and pydefect 0.10.1 for the correction", "known_error": "Four deep acceptors' levels were 0.4 to 1.2 eV deeper than measured."}, "notes": ["Charges from +1 to −1 were calculated, in a supercell of 48 atoms whose images lie 11.2 Å apart. There, at one mean-value k-point, away from Γ, VASP relaxed ten defect structures with PBEsol, and then, with r²SCAN+rVV10, the best at each charge that the defect held. A relaxation stops, often at its first step in the second functional, once it is predicted to gain under 4 meV more in the first or 8 meV in the second, and that gain is counted. One that runs out of steps may have up to 50 meV left. The size correction (after Kumagai and Oba) uses a static permittivity of 11.4 to 12.4 by axis.", "Only the nearest neighbours are listed, so longer bonds may be left out.", "A shallow level's depth isn't the hybrid's own, since the model takes its mass and permittivity from the study in r²SCAN."], "caution": "Some of these results are doubtful; see the notes after them.", "values": {"host_band_gap_eV": 1.09, "stable_charges": [0, -1], "transition_levels": [{"charges": "0/-1", "above_valence_band_eV": 0.04, "below_conduction_band_eV": 1.06, "kind": "shallow acceptor"}]}, "structure": {"cell": {"a": 4.232, "c": 20.628}, "sites": [["Cd", "3a", 0, 0, 0], ["In", "3a", 0, 0, 0.4981], ["As", "3a", 0, 0, 0.8733], ["S", "3a", 0, 0, 0.3753]], "relaxed_in": "r²SCAN+rVV10", "starting_structure": "a calculated one, made by putting other elements into a structure from the Materials Project or the Crystallography Open Database and relaxing it with the learned potential PET-OMat"}, "ground_state": {"method": "r²SCAN+rVV10", "program": "our DFT code", "energy_above_hull_meV_per_atom": 20, "magnetic_order": "none"}, "notes_on_the_results": {"notes": ["VASP then ran DD-RSH-CAM on two of the defect's structures and on the perfect cell, with the atoms held. Those are the states that were stable in r²SCAN or might become so, and the hybrid hasn't tested any other charge. The valence-band top is the perfect cell's highest level, moved by r²SCAN's step from its k-point to the true top, and the gap of 1.1 eV is DD-RSH-CAM's by our DFT code. DD-RSH-CAM's share of exact exchange falls from 100% at short range to 12% at long range, which is the inverse of the crystal's electronic permittivity, and is half way between at 0.4 Å.", "As the Fermi level rises through the gap, the defect's charge goes from 0 to −1. (0/−1) is shallow: no deeper state of its hole was found, and a hydrogen-like model with a calculated band mass of 0.38 free-electron masses binds it by roughly 0.036 eV. No positive state was found to be stable in the gap.", "Counting from the valence-band top, the study from r²SCAN+rVV10's energies, in HSE06's gap of 0.9 eV, has (0/−1) shallow, about 0.036 eV from the valence-band top by a hydrogen-like model.", "At a charge of −1, it has 3 In at 2.20 Å and 1 Cd at 2.23 Å, where As had 3 In at 2.59 Å and 1 Cd at 2.61 Å.", "In DD-RSH-CAM some of the charge is in a band at a charge of 0, so that state is left out.", "These further numbers aren't settled. A state at a charge of 0 isn't counted, since some of the charge is in a band. If it is counted, then by DD-RSH-CAM's own states, at 0 and −1, (0/−1) lies 0.10 eV above the valence-band top. The energy of so spread a hole depends on the cell. At its one k-point, the perfect crystal's highest filled level lies 0.30 eV below the valence-band top, and the hole gains up to 0.20 eV by exchange with itself.", "The remaining notes are on the crystal's structure and ground state.", "At its size, the gap in r²SCAN+rVV10 is typically 20 to 40% too narrow, by our tests, and can be under half the real one."]}, "run_times": {"this_property": ["Our DFT code, r²SCAN DFPT permittivity and Born charges with their ground state (4 atoms, 392 k-points, further k-points of its own for the field's response): 1.8 min on 4 vCPUs (Intel Xeon 6975P-C).", "Our DFT code, RPA@r²SCAN dielectric matrix at one q-point with its ground state (4 atoms, 4 k-points, 957 empty bands, 150 eV screening cutoff): 7 s on 16 vCPUs (AMD EPYC).", "Our DFT code, DD-RSH-CAM single point (4 atoms, 196 k-points): 33 s on 16 vCPUs (Intel Xeon).", "Our DFT code, DD-RSH-CAM's screened stand-in single point with band energies (4 atoms, 196 k-points, bands at 1 k-point): 58 s on 16 vCPUs (AMD EPYC).", "Our DFT code, r²SCAN single point, 2 runs (4 atoms): 3 s (108 k-points) and 4 s (392 k-points) on 4 vCPUs.", "Our DFT code, r²SCAN single point with band energies, 4 runs (4 atoms, 242 k-points): from 5 s (bands at 19 k-points) to 9 s (bands at 150 k-points) on 4 vCPUs (Intel Xeon), summing to 28 s.", "Our DFT code, HSE06 single point with band energies (4 atoms, 196 k-points, bands at 1 k-point): 35 s on 16 vCPUs (AMD EPYC).", "Our DFT code, r²SCAN single point with band energies (4 atoms, 196 k-points, bands at 4 k-points): 7 s on 4 vCPUs (AMD EPYC).", "Our DFT code, r²SCAN DFPT Γ-point phonons, permittivity and Born charges with their ground state (4 atoms, 392 k-points, further k-points of its own for the field's response): 40 s on 16 vCPUs (AMD EPYC).", "pydefect, finite-size charge corrections, 10 runs: 2 to 3 s each on 4 vCPUs (AMD EPYC), summing to 22 s.", "Its runs, timed or not, include those on the perfect crystal, and the semilocal search for the defect's structures."]}}